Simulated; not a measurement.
{"formula": "LaMgPt", "space_group": "Pnma", "property": "electric field gradients and quadrupole couplings", "method": {"name": "r²SCAN", "program": "dft", "known_error": "These runs use's own PAW data, which differ from the ground state's."}, "notes": ["The gradients are for atoms at rest. Vzz is the tensor's principal value of largest size. A coupling is the size of eQVzz/h, for the isotope's tabulated quadrupole moment Q (Stone, IAEA, INDC(NDS)-0833, 2021).", "Spin–orbit coupling is left out, which can move the gradients at and beside Pt. In our tests it moved some heavy elements' by next to nothing, and Bi's in Bi₂Se₃ by over half.", "We haven't compared a gradient at Pt with measurement, so the known error doesn't cover it."], "caution": "Some of these results are doubtful; see the notes after them.", "structure": {"cell": {"a": 7.381, "b": 4.34, "c": 8.763}, "sites": [["La", "4c", 0.0421, 0.25, 0.1811], ["Mg", "4c", 0.13, 0.25, 0.5587], ["Pt", "4c", 0.2543, 0.25, 0.8791]], "relaxed_in": "r²SCAN", "starting_structure": "a calculated one from the Alexandria database"}, "values": {"sites": {"La": {"Vzz_1e21_V_per_m2": 6.12, "asymmetry": 0.63, "isotope": "139La", "quadrupole_coupling_size_MHz": 30.5, "highest_NQR_line_MHz": 6.27}, "Mg": {"Vzz_1e21_V_per_m2": -0.43, "asymmetry": 0.01, "isotope": "25Mg", "quadrupole_coupling_size_MHz": 2.06, "highest_NQR_line_MHz": 0.619}, "Pt": {"Vzz_1e21_V_per_m2": -23.7, "asymmetry": 0.88, "Vzz_axis": "at 51° to its shortest bond (to Mg)"}}}, "ground_state": {"method": "r²SCAN", "program": "dft", "energy_above_hull_meV_per_atom": 0, "magnetic_order": "none"}, "notes_on_the_results": {"notes": ["By Löwdin's projections in the DFT code, Pt's d orbitals hold 9.16 electrons, and dxy + dx²−y² − (dxz + dyz)/2 − dz² is −0.04, with z along the axis of Vzz. These counts move charge from anions to cations, so they compare only between sites with like neighbours, and to about 0.03 electron. A positive imbalance makes Vzz more positive, but uneven p orbitals, which aren't counted, often outweigh it.", "The gradient at Pt is what is left of large parts that cancel.", "At La and Mg, a coarser mesh of k-points may change the gradient by up to a quarter, or by 0.04 × 10²¹ V/m² where it is small.", "Where the asymmetry is near 1, Vzz's sign and axis say little."]}, "run_times": {"this_property": ["r²SCAN single point with electric field gradients (12 atoms, 660 k-points): 82 s on 4 vCPUs (Intel Xeon).", "r²SCAN single point with electric field gradients on a coarser k-mesh as a check (12 atoms, 320 k-points): 67 s on 4 vCPUs (Intel Xeon).", "r²SCAN single point (12 atoms, 320 k-points): 15 s on 16 vCPUs (AMD EPYC).", "Together these used 14 vCPU-minutes."]}}